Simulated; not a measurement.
{"formula": "In7AlP8", "space_group": "F-43m", "property": "phonon-limited carrier mobility", "of": {"carriers": "electrons"}, "method": {"name": "Iterated Boltzmann equation with all phonons and electron–phonon matrix elements in PBEsol at the structure given, dipoles and quadrupoles included, on bands that our own script fitted to HSE06's, without spin–orbit coupling", "program": "ABINIT 10.8.3, and our DFT code for HSE06's bands", "known_error": "It leaves out defects, dopants and two-phonon scattering, and in our tests on ten mobilities it gave 0.7 to 3.2 times the measured value, and typically 1.7 times."}, "notes": ["The mobility is the ordered model's. Order can split the bands' edges, and scattering by disorder is left out, so the disordered alloy's may be several times lower.", "The remaining notes are on the crystal's structure and ground state.", "The gap in r²SCAN+rVV10 is typically 20 to 30% too narrow, by our tests."], "caution": "Some of these results are doubtful; see the notes after them.", "values": {"drift_mobility_300K_cm2_per_V_s": 3100, "weighted_mobility_300K_cm2_per_V_s": 110, "diffusion_coefficient_300K_cm2_per_s": 80, "momentum_relaxation_time_300K_fs": 210, "acoustic_branches_share_of_resistance_to_nearest_5_percent": 0, "conductivity_mass_300K_in_electron_masses": 0.12, "density_of_states_mass_of_all_valleys_300K_in_electron_masses": 0.11, "effective_density_of_states_300K_1e19_per_cm3": 0.092, "modelled_seebeck_coefficient_at_1e18_per_cm3_300K_microvolt_per_K": -170, "modelled_highest_power_factor_300K_microwatt_per_cm_K2": 13, "electronic_permittivity": 9.0, "static_permittivity": 11.8, "highest_phonon_energy_meV": 50}, "structure": {"cell": {"a": 11.663}, "sites": [["In", "4a", 0, 0, 0], ["In", "24g", 0.0006, 0.25, 0.25], ["Al", "4b", 0.5, 0.5, 0.5], ["P", "16e", 0.3806, 0.3806, 0.3806], ["P", "16e", 0.875, 0.875, 0.875]], "relaxed_in": "r²SCAN+rVV10", "starting_structure": "an ordered model of a disordered alloy, made by putting other elements into a structure from the Materials Project or the Crystallography Open Database and relaxing it with the learned potential PET-OMat"}, "ground_state": {"method": "r²SCAN+rVV10", "program": "our DFT code", "energy_above_hull_meV_per_atom": 9, "magnetic_order": "none"}, "notes_on_the_results": {"notes": ["The electrons lie in one valley at Γ.", "The permittivities are PBEsol's, with its gap widened by 0.88 eV, as much as HSE06 widens it between PBEsol's edges. 1/ε∞ − 1/ε₀, together with the polar phonons' energy, sets how strongly those of long wavelength scatter. At shorter wavelengths the scattering keeps more of PBEsol's own screening.", "The Seebeck coefficient and the power factor are from a model with these carriers alone, in which the conductivity is a power of the energy, fitted to the Boltzmann equation's solution. The power factor is the highest within the doping that the model covers, at about 10¹⁸ per cm³. The model leaves out scattering by dopants, screening by their carriers, and phonon drag. In our tests on 19 samples of seven crystals, within the doping that it covers, the model gave 0.3 to 1.4 times the measured Seebeck coefficients, and typically 0.8 times. It gave 1.2 to 6 times four measured power factors. With a third as many wavevectors the power factor is 8% higher.", "With PBEsol's own bands (conductivity mass 0.082 mₑ) and electronic permittivity (11.0), the mobility would be about 2.4 times as high. With a third as many wavevectors for the carriers, the mobility is 11% higher, so a finer mesh would probably lower it further.", "PBEsol's direct gap at the edge is only 0.83 eV, so it mixes the valence and conduction states too much, which tends to make the mobility too high."]}, "run_times": {"this_property": ["ABINIT, PBEsol search for band valleys with its ground state (16 atoms): 10 min on 32 vCPUs (AMD EPYC).", "ABINIT, PBEsol DFPT electron–phonon coupling with its ground state and iterative Boltzmann mobilities (16 atoms, 2×2×2 q-mesh, k-meshes up to 74×74×74 near the band edge): 2.2 h on 60 vCPUs (Intel Xeon)."]}}